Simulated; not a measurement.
{"formula": "Li2S2O6·2H2O", "space_group": "Pnma", "property": "refractive index and optical absorption", "method": {"name": "r²SCAN+rVV10 by independent particles, moved to HSE06's gap, without excitons, local fields, phonons or spin–orbit coupling", "program": "dft", "known_error": "In our tests on 54 crystals with direct gaps over 1.2 eV, it missed the refractive index measured below the gap by 3% on average, while Abbe numbers were about a quarter too high, and absorption near the edge was often only half the measured."}, "notes": ["The onsets share the error of HSE06's gap. In our tests on 19 crystals other than halides to which it gave over 6 eV, HSE06 missed the measured gap, mostly an edge of absorption, by 0.65 eV on average, and was usually too narrow.", "Coordinates of k are in the reciprocal axes of the conventional cell.", "The remaining notes are on the crystal's structure and ground state.", "The gap in r²SCAN+rVV10 is typically 20 to 30% too narrow, by our tests."], "structure": {"cell": {"a": 5.933, "b": 10.199, "c": 9.945}, "sites": [["Li", "8d", 0.0609, 0.0673, 0.1564], ["H", "8d", 0.2016, 0.1071, 0.7579], ["H", "8d", 0.1927, 0.5457, 0.3843], ["S", "4c", 0.2586, 0.25, 0.5389], ["S", "4c", 0.4719, 0.25, 0.096], ["O", "4c", 0.0523, 0.25, 0.2647], ["O", "4c", 0.1421, 0.25, 0.6694], ["O", "8d", 0.117, 0.6296, 0.0139], ["O", "8d", 0.1432, 0.629, 0.559], ["O", "8d", 0.2436, 0.0227, 0.7974]], "relaxed_in": "r²SCAN+rVV10", "starting_structure": "a calculated one from the Materials Project"}, "values": {"refractive_index_at_long_wavelengths": 1.63, "electronic_permittivity": 2.66, "refractive_index_at_589_nm": 1.65, "refractive_index_at_589_nm_by_polarisation": {"along a": 1.63, "along b": 1.65, "along c": 1.66}, "birefringence_at_long_wavelengths": 0.024, "birefringence_at_589_nm": 0.023, "abbe_number": 60, "onset_of_direct_absorption_at_1_per_μm_eV": 7.41, "onset_above_band_gap_eV": 0.01, "onset_of_direct_absorption_at_10_per_μm_eV": 7.42, "direct_absorption_at_589_nm_per_μm": 0, "efficiency_of_an_ideal_solar_cell_0.5_μm_thick_by_direct_absorption_percent": 0.0}, "measured": ["Measured on Li2S2O6(H2O)2 (phase not stated): refractive index 1.5602 (at 589 nm, middle principal value, 298 K).", "Measured on Li2S2O6(H2O)2 (orthorhombic): refractive index 1.5487 (at 589 nm, least principal value).", "Measured on Li2S2O6(H2O)2 (phase not stated): refractive index 1.5487 (at 589 nm, least principal value, 298 K).", "Measured on Li2S2O6(H2O)2 (phase not stated): refractive index 1.5788 (at 589 nm, greatest principal value, 298 K).", "Measured on Li2S2O6(H2O)2 (orthorhombic): refractive index 1.5763 (at 589 nm, greatest principal value).", "Measured on Li2S2O6(H2O)2 (orthorhombic): refractive index 1.5602 (at 589 nm, middle principal value)."], "ground_state": {"method": "r²SCAN+rVV10", "program": "dft", "energy_above_hull_meV_per_atom": 29, "magnetic_order": "none"}, "notes_on_the_results": {"notes": ["Every transition is moved up by 1.09 eV, which makes the least direct gap 7.41 eV, as in HSE06. That is also its band gap, to within 0.02 eV.", "The transition across r²SCAN+rVV10's least direct gap, at a point near k = (0.47, 0, 0.11), is allowed: its Kane energy 2|p|²/m is 3.56 eV, as a mean over polarisations (7.6 along a, 0.00 along b and 3.1 along c). Several states lie at each end, and the Kane energy is summed over those at one end.", "Some polarisation reaches 1 per μm at 7.41 eV, and at 7.82 eV all of them do, a spread of 0.42 eV. By axis, it is first reached at 7.41 eV along a, 7.82 eV along b and 7.41 eV along c.", "Up to 14 eV, the mean ε₂, smoothed by 0.1 eV, has 5 peaks, of which the lowest in energy and the most prominent are 3.7 at 7.8 eV, 2.6 at 9.8 eV, 2.8 at 11.5 eV and 2.1 at 12.9 eV.", "The remaining notes are on the crystal's structure and ground state.", "The crystal's strongest bonds, judged by their lengths, formed chains before its relaxation, and now form a three-dimensional network."]}, "run_times": {"this_property": ["HSE06 single point with band energies (64 atoms, 8 k-points, bands at 6 k-points): 42 s on 16 vCPUs (AMD EPYC).", "r²SCAN+rVV10 single point with independent-particle optics (64 atoms, 45 k-points, 298 bands, k·p interpolation between the k-points): 55 s on 16 vCPUs (AMD EPYC).", "r²SCAN+rVV10 single point with independent-particle optics (64 atoms, 45 k-points, 1 k-point for the optics, 109 empty bands): 28 s on 16 vCPUs (AMD EPYC).", "Together these used 33 vCPU-minutes."]}}